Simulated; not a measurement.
{"formula": "MgHfPdAu", "space_group": "F-43m", "property": "Bader charges", "method": {"name": "r²SCAN, with Bader's analysis of the density", "program": "our DFT code", "known_error": "In our tests on over 100 crystals, our DFT code's and VASP's mean charges of an element differed by 0.01 e in the median, and by about 0.3 e at most, in perchlorates, where our DFT code's match a calculation with all the electrons."}, "notes": ["A Bader charge is not an oxidation state: in a salt it's usually smaller, and in an alloy it also counts how the atoms share the space.", "Our own script averages the atoms' charges, and gives any maximum of the density on a bond between two like atoms of a non-metal or metalloid to those atoms.", "Electrons between the atoms, as in an electride, count as an atom's unless the density has a maximum there.", "The values leave out spin–orbit coupling."], "structure": {"cell": {"a": 6.564}, "sites": [["Mg", "4a", 0, 0, 0], ["Hf", "4b", 0.5, 0.5, 0.5], ["Pd", "4c", 0.25, 0.25, 0.25], ["Au", "4d", 0.75, 0.75, 0.75]], "relaxed_in": "r²SCAN", "starting_structure": "a calculated one from the Alexandria database"}, "values": {"mean_charges_e": {"Mg": 1.59, "Hf": 1.76, "Pd": -1.48, "Au": -1.87}, "mean_basin_volumes_Å3": {"Mg": 5.6, "Hf": 13.8, "Pd": 23.9, "Au": 27.3}}, "ground_state": {"method": "r²SCAN", "program": "our DFT code", "energy_above_hull_meV_per_atom": 23, "magnetic_order": "none"}, "run_times": {"this_property": ["Our DFT code, r²SCAN single point with Bader charges (4 atoms, 14×14×14 k-mesh): 13 s on 4 vCPUs (AMD EPYC)."]}}